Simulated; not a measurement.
{"formula": "NaSn2As2", "space_group": "R-3m", "property": "plasma frequency and Fermi velocity", "method": {"name": "r²SCAN+rVV10", "program": "The DFT code and BoltzTraP2 26.3.1", "known_error": "In our tests on 28 metals, its plasma frequencies missed the measured ones by 13% in the median and were mostly too high, most of all in the magnets Fe and FeSn, at 1.7 and 2.6 times the measured."}, "notes": ["BoltzTraP2 interpolated the bands from 198 irreducible k-points. The sums over the Fermi surface are at 300 K, without spin–orbit coupling. The plasma frequency is Drude's, unscreened. All electrons are taken to have one mean free path λ, which isn't calculated. Correlations that make electrons heavier are left out."], "structure": {"cell": {"a": 4.011, "c": 27.405}, "sites": [["Na", "3a", 0, 0, 0], ["Sn", "6c", 0, 0, 0.211], ["As", "6c", 0, 0, 0.4063]], "relaxed_in": "r²SCAN+rVV10", "starting_structure": "a measured one from the Crystallography Open Database"}, "values": {"plasma_frequency_eV": 2.74, "rms_fermi_velocity_1e5_m_per_s": 4.84, "resistivity_times_mean_free_path_1e-16_ohm_m2": 33.9, "lowest_plasma_frequency_eV": 1.97, "highest_plasma_frequency_eV": 3.06, "resistivity_times_mean_free_path_along_best_axis_1e-16_ohm_m2": 28.4, "resistivity_times_mean_free_path_along_worst_axis_1e-16_ohm_m2": 55.2}, "ground_state": {"method": "r²SCAN+rVV10", "program": "dft", "energy_above_hull_meV_per_atom": 0, "magnetic_order": "none"}, "notes_on_the_results": {"notes": ["The plasma frequency is 3.06 eV in the ab plane and 1.97 along c, with a root mean square of 2.74. On their own k-mesh, these sums have 0.31 states per eV and atom at the Fermi level.", "The resistivity times λ is 28.4 × 10⁻¹⁶ Ω m² in the ab plane and 55.2 along c, with a harmonic mean of 33.9."]}, "run_times": {"this_property": ["r²SCAN+rVV10 single point with band energies (5 atoms, 432 k-points, bands at 80 k-points): 9 s on 4 vCPUs (AMD EPYC).", "r²SCAN+rVV10 single point with band energies, 2 runs (5 atoms, 432 k-points): 6 s (bands at 198 k-points) and 8 s (bands at 320 k-points) on 16 vCPUs (AMD EPYC).", "BoltzTraP2, band interpolation and Boltzmann transport, 2 runs (5 atoms, 6 bands): 4 s (198 irreducible k-points) and 5 s (80 irreducible k-points) on 4 vCPUs (AMD EPYC).", "Together these used 4.9 vCPU-minutes."]}}